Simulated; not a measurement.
{"reaction": "Ru(PF3)4 → Ru(PF3)3 + PF3", "what": "Loss of PF3 from tetrakis(trifluorophosphine)ruthenium as a neutral molecule, in the gas", "ligands": {"PF3": "trifluorophosphine"}, "about": "Each species is calculated as one uncharged molecule in vacuum, in its lowest form found, whatever its form in a real solid, liquid or vapour. Molecules are chosen to fill series, and some have never been made.", "series": ["Loss of PF3 from M(PF3)4 as a neutral molecule, in the gas", "Loss of PF3 from Ru(PF3)ₙ as a neutral molecule, in the gas"], "method": {"program": "The DFT code, in Gaussian basis sets, with all electrons and scalar relativity (X2C).", "structures": "Shapes, conformers and spins were searched with the learned potential OrbMol-v2. The lowest few of each spin were then relaxed in PBE0-D3(BJ), which also gave the harmonic vibrations. That used x2c-TZVPPall on C and H, and the energies' basis on other atoms.", "energies": "Single points on those structures, each with a search for lower electronic states, in x2c-TZVPPall (quadruple zeta from K on) with added diffuse functions, and with no counterpoise correction. Open shells are unrestricted, and so is a singlet where that lowers it. Each species has the spin that is lowest in ωB97M-V, which is the main method. ωB97M(2) is a double hybrid. Its second-order term can fail badly for a partly filled d shell, above all in the first row.", "CCSD(T)": "On restricted Hartree–Fock orbitals, in x2c-TZVPPall, plus MP2's change on going to x2c-QZVPPall with added diffuse functions. Hf to Hg instead have cc-pwCVTZ-PP and cc-pwCVQZ-PP, with core potentials. The valence is correlated, with any shells just under it, and the rest is frozen. It isn't extrapolated to a complete basis.", "thermal_terms": "An ideal gas at 1 bar, of rigid rotors with PBE0-D3(BJ)'s unscaled harmonic vibrations. The entropy of modes under about 100 cm⁻¹ is damped by Grimme's formula. Only one conformer counts, so entropies and free energies of floppy molecules are rough. All the methods share these terms, and the spin–orbit shift.", "charges_and_bond_orders": "Intrinsic charges and spin populations come from the DFT code's own form of intrinsic atomic orbitals, and bond orders are Wiberg–Mayer indices in similar orbitals.", "spin_orbit_coupling": "Its shift is that of self-consistent two-component PBE0, in a triple-zeta basis with spin–orbit core potentials on heavy atoms. A light degenerate radical has its first-order lowering instead, and a free F, Cl or Br atom has its hydride's shift plus that lowering (an atom's from the DFT code's built-in PBE atom)."}, "check_against_measurements": "On 25 measured binding enthalpies of neutral ligands (mostly CO on transition metals, and amines and ethers on group 13), ωB97M-V is off by a mean of 13 kJ/mol (12%), and misses the marks that were set beforehand. Its changes between like molecules are 52% off, and 23 of the 27 clear ones have the right sign. The other methods' mean errors are PBE0-D3(BJ) 14% (a miss), r²SCAN-D4 17% (a miss), ωB97M(2) 27% (a miss), CCSD(T) 9.9% on 18. CCSD(T)'s leaves out 2 cases with a free Cu atom or opposed spins, withheld by a rule made after this check showed that such values can be far off.", "check_of_the_search": "Of 139 random reactions that were searched again, with 2.5 times the effort and other random starts, 0 of 263 species and 2 of 32 saddles came out over 4 kJ/mol lower. The largest fall in a barrier was 41 kJ/mol (13%). The reaction enthalpies moved by a mean of 0.1 kJ/mol (0.04%). That leaves out 1 whose repeat hadn't ended.", "doubts": ["Some of these results are doubtful; see the notes after them."], "products_less_reactants": {"enthalpy_at_298_K_kJ_per_mol": {"ωB97M-V": 174.9, "PBE0-D3(BJ)": 187.4, "r²SCAN-D4": 188.2, "ωB97M(2)": 188.0, "CCSD(T)": 180.4}, "agreement": "The 5 values agree on its sign. They span 13 kJ/mol, or 8% of ωB97M-V's.", "its_parts_kJ_per_mol": {"ωB97M-V electronic energy": 181.9, "spin–orbit shift": -0.1, "PBE0-D3(BJ) zero-point energy": -6.4, "heating to 298 K": -0.5}, "PBE0-D3(BJ)_entropy_at_298_K_J_per_mol_K": 183, "ωB97M-V_Gibbs_energy_at_1_bar_kJ_per_mol": {"298 K": 120, "500 K": 81, "700 K": 42}, "D3(BJ)_dispersion's_part_of_PBE0's_value_kJ_per_mol": 20.0}, "the_broken_bond_in_PBE0-D3(BJ)": {"ligand": "PF3", "distances_Å": {"Ru–P": 2.236}, "bond_order": 0.72, "relaxed_force_constant_N_per_m": 191, "ligand's_intrinsic_charge_e": 0.13, "ligand's_Bader_charge_e": 0.03, "electronic_energy_to_part_the_unrelaxed_fragments_kJ_per_mol": 217, "their_relaxation_afterwards_kJ_per_mol": {"the rest": -21, "the ligand": -2}}, "ceilings_on_the_rate": {"method": "A rough ceiling, as no path was searched: the equilibrium constant, times the rate at which the two products would rejoin if every collision of hard spheres 5 Å across did so, and at most kT/h. A barrier to rejoining, a change of spin or the need to line up makes the real rate lower, perhaps by powers of ten. It's the forward rate alone, in the high-pressure limit, so a small molecule at a reactor's pressure can be far slower, and a surface far faster. The rates aren't checked against measurements, and an error of 10 kJ/mol changes one 8-fold at 300 °C. The methods share their entropies, whose error can be tenfold too, and isn't in the spread.", "200 °C": {"log10_of_the_rate_per_s": {"ωB97M-V": 0.1, "PBE0-D3(BJ)": -1.2, "r²SCAN-D4": -1.3, "ωB97M(2)": -1.3, "CCSD(T)": -0.5}, "spread_across_methods_in_powers_of_ten": 1.5, "in_ωB97M-V": {"set_by": "the products' parting", "ΔH_kJ_per_mol": 173, "log10_of_the_prefactor_of_exp(−ΔH/RT)_per_s": 19.2}}, "300 °C": {"log10_of_the_rate_per_s": {"ωB97M-V": 3.5, "PBE0-D3(BJ)": 2.4, "r²SCAN-D4": 2.3, "ωB97M(2)": 2.3, "CCSD(T)": 3.0}, "spread_across_methods_in_powers_of_ten": 1.2, "in_ωB97M-V": {"set_by": "the products' parting", "ΔH_kJ_per_mol": 171, "log10_of_the_prefactor_of_exp(−ΔH/RT)_per_s": 19.1}}, "400 °C": {"log10_of_the_rate_per_s": {"ωB97M-V": 5.9, "PBE0-D3(BJ)": 4.9, "r²SCAN-D4": 4.9, "ωB97M(2)": 4.9, "CCSD(T)": 5.5}, "spread_across_methods_in_powers_of_ten": 1.0, "in_ωB97M-V": {"set_by": "the products' parting", "ΔH_kJ_per_mol": 170, "log10_of_the_prefactor_of_exp(−ΔH/RT)_per_s": 19.1}}}, "species": [{"species": "Ru(PF3)4", "name": "tetrakis(trifluorophosphine)ruthenium", "formula": "F12P4Ru", "spin": "singlet", "spins_tried": ["singlet", "triplet"], "electronic_energies_of_other_low_spins_over_this_one_kJ_per_mol": {"triplet": {"ωB97M-V": 43.1, "PBE0-D3(BJ)": 36.2, "r²SCAN-D4": 32.3, "ωB97M(2)": 51.6}}, "starts_relaxed": {"by the learned potential": 22, "by DFT, until clearly higher": 8}, "in_PBE0-D3(BJ)": {"bonds_to_the_centre": [{"ligand": "PF3", "count": 2, "distances_Å": {"Ru–P": 2.231}, "bond_order": 0.73, "relaxed_force_constant_N_per_m": 191, "ligand's_intrinsic_charge_e": 0.15}, {"ligand": "PF3", "count": 2, "distances_Å": {"Ru–P": 2.179}, "bond_order": 0.84, "relaxed_force_constant_N_per_m": 222, "ligand's_intrinsic_charge_e": 0.06}], "angles_degrees": {"P–Ru–P": [92, 94, 129, 166]}, "centre's_charge_e": {"intrinsic": -0.4, "Bader": -0.05}, "dipole_moment_D": 1.32, "highest_filled_level_eV": -7.09, "orbital_gap_eV": 3.82, "zero_point_energy_kJ_per_mol": 113.5, "entropy_at_298_K_J_per_mol_K": 620, "strongest_harmonic_infrared_bands_[cm⁻¹,km/mol]": [[854, 628], [876, 301], [889, 519], [910, 1043], [925, 305]], "atoms_Å": "Ru 0.000 0.000 0.000; F 1.467 0.060 2.910; P 0.152 0.456 2.178; F -0.841 -0.261 3.140; F 0.004 1.902 2.713; F -2.544 1.297 -1.398; P -2.090 0.614 -0.069; F -2.528 1.750 0.914; F -3.353 -0.296 0.115; F -1.336 -0.984 -2.908; P -0.063 -0.966 -2.016; F 0.964 -0.648 -3.140; F 0.173 -2.500 -1.904; F 1.755 1.918 -1.829; P 1.780 1.172 -0.457; F 3.257 0.656 -0.551; F 2.067 2.411 0.453"}}, {"species": "Ru(PF3)3", "name": "tris(trifluorophosphine)ruthenium", "formula": "F9P3Ru", "spin": "singlet", "spins_tried": ["singlet", "triplet"], "electronic_energies_of_other_low_spins_over_this_one_kJ_per_mol": {"triplet": {"ωB97M-V": 7.4, "PBE0-D3(BJ)": 3.0, "r²SCAN-D4": 3.6, "ωB97M(2)": 22.5}}, "starts_relaxed": {"by the learned potential": 34, "by DFT, until clearly higher": 8}, "in_PBE0-D3(BJ)": {"bonds_to_the_centre": [{"ligand": "PF3", "count": 1, "distances_Å": {"Ru–P": 2.097}, "bond_order": 1.19, "relaxed_force_constant_N_per_m": 338, "ligand's_intrinsic_charge_e": 0.24}, {"ligand": "PF3", "count": 2, "distances_Å": {"Ru–P": 2.191}, "bond_order": 0.85, "relaxed_force_constant_N_per_m": 193, "ligand's_intrinsic_charge_e": 0.05}], "angles_degrees": {"P–Ru–P": [91, 136]}, "centre's_charge_e": {"intrinsic": -0.34, "Bader": -0.03}, "dipole_moment_D": 2.14, "highest_filled_level_eV": -6.96, "orbital_gap_eV": 3.7, "zero_point_energy_kJ_per_mol": 84.7, "entropy_at_298_K_J_per_mol_K": 530, "strongest_harmonic_infrared_bands_[cm⁻¹,km/mol]": [[848, 913], [876, 324], [882, 326], [905, 494], [956, 274]], "atoms_Å": "Ru 0.000 0.000 0.000; F 2.497 0.628 1.817; P 1.110 1.162 1.347; F 0.500 1.452 2.752; F 1.547 2.612 1.002; F -1.467 2.857 0.221; P -1.733 1.318 0.247; F -2.797 1.357 1.401; F -2.735 1.234 -0.955; F 1.292 -0.429 -2.839; P 1.712 -0.105 -1.364; F 2.493 1.221 -1.630; F 2.978 -1.030 -1.302"}}, {"species": "PF3", "name": "phosphorus trifluoride", "formula": "F3P", "smiles": "FP(F)F", "spin": "singlet"}], "notes_on_the_results": {"doubts": ["In ωB97M-V the triplet of Ru(PF3)3 is only 7 kJ/mol higher, which is too little to be sure of its spin."]}, "run_times": ["search over shapes, conformers and spins, with the learned potential OrbMol-v2, 3 runs (4 to 17 atoms): 13 to 66 s each on 4 vCPUs (AMD EPYC, Intel Xeon).", "PBE0-D3(BJ) relaxations and vibrations, in the DFT code (17 atoms): 4,042 s on 16 vCPUs (AMD EPYC).", "single points in four functionals, with PBE0's charges and bond orders, in the DFT code, 2 runs (17 atoms): 90 to 196 s each on 16 vCPUs (AMD EPYC).", "PBE0-D3(BJ) relaxations and vibrations, in the DFT code (13 atoms): 4,365 s on 8 vCPUs (AMD EPYC).", "single points in four functionals, with PBE0's charges and bond orders, in the DFT code, 2 runs (13 atoms): 158 to 292 s each on 8 vCPUs (AMD EPYC).", "PBE0-D3(BJ) relaxations and vibrations, in the DFT code (4 atoms): 23 s on 4 vCPUs (AMD EPYC).", "single points in four functionals, with PBE0's charges and bond orders, in the DFT code (4 atoms): 13 s on 4 vCPUs (AMD EPYC).", "PBE0 single points without and with spin–orbit coupling, in the DFT code, 2 runs (13 to 17 atoms): 22 to 28 s each on 8 vCPUs (AMD EPYC).", "CCSD(T) in a triple-zeta basis, and MP2 in a quadruple-zeta one, in the DFT code, 2 runs (13 to 17 atoms): 36 to 59 s each on one H200.", "PBE0 single points without and with spin–orbit coupling, in the DFT code (4 atoms): 4 s on 4 vCPUs (AMD EPYC).", "CCSD(T) in a triple-zeta basis, and MP2 in a quadruple-zeta one, in the DFT code (4 atoms): 8 s on 4 vCPUs (AMD EPYC).", "PBE0-D3(BJ) single points of the two unrelaxed fragments, in the DFT code (13 atoms): 42 s on 8 vCPUs (AMD EPYC)."]}